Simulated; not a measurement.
{"formula": "Zn2OF2", "space_group": "Ibam", "property": "elastic stiffness", "method": {"name": "r²SCAN, from the stresses under small strains with the atoms relaxed, at 0 K", "program": "dft", "known_error": "In our tests of r²SCAN on semiconductors and insulators without moments, the bulk modulus was typically 6% from the measured one (167 crystals), and the shear modulus 4%, mostly too high (57)."}, "notes": ["The remaining notes are on the crystal's structure and ground state.", "The gap of an oxide of Zn, Cd, In or tetravalent Sn in r²SCAN is often half the real one."], "caution": "Some of these results are doubtful; see the notes after them.", "structure": {"cell": {"a": 5.126, "b": 8.103, "c": 5.673}, "sites": [["Zn", "8j", 0.2057, 0.104, 0], ["O", "4a", 0, 0, 0.25], ["F", "8j", 0.0707, 0.3395, 0]], "relaxed_in": "r²SCAN", "starting_structure": "a calculated one from the Open Quantum Materials Database"}, "values": {"bulk_modulus_GPa": null, "shear_modulus_GPa": null, "young_modulus_GPa": null, "poisson_ratio": null, "elastically_stable": null, "elastic_constants_GPa": null, "density_g_per_cm3": 5.21}, "ground_state": {"method": "r²SCAN", "program": "dft", "energy_above_hull_meV_per_atom": 85, "magnetic_order": "none"}, "notes_on_the_results": {"notes": ["A strain of about 1% moves atoms by up to 0.36 Å, and that cell ends about 3 meV per atom below the relaxed crystal. So the crystal is unstable, or only a small barrier keeps it from a lower structure, and there are no reliable elastic constants. Atoms of the site F move furthest, one of them roughly along c, under the strain ε₁ = −1%, ε₄ = −1.5% (x along a and y in the plane of a and b).", "A linear fit to the stresses all the same gives, in GPa, C₁₁ = 134, C₁₂ = 62.6, C₁₃ = 25.6, C₂₂ = 102, C₂₃ = 49.6, C₃₃ = 143, C₄₄ = −48.3, C₅₅ = 10.7, C₆₆ = 26.8 (atoms relaxed under strains of about 1%, x along a and y in the plane of a and b). By those the crystal would be mechanically unstable, but such a fit can't show that it is. These numbers may be far off, and don't count as results.", "That fit includes the lower structure's stress, so its numbers aren't this crystal's."]}, "run_times": {"this_property": ["r²SCAN relaxation in a fixed cell for the elastic constants, 6 runs (10 atoms, 144 k-points): from 8 s (4 steps) to 16 s (8 steps) on 16 vCPUs (AMD EPYC), summing to 65 s."]}}